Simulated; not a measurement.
{"formula": "Ca3Ni8Sn", "space_group": "R3m", "property": "Bader charges", "method": {"name": "r²SCAN, with Bader's analysis of the density", "program": "our DFT code", "known_error": "In our tests on over 100 crystals, our DFT code's and VASP's mean charges of an element differed by 0.01 e in the median, and by about 0.3 e at most, in perchlorates, where our DFT code's match a calculation with all the electrons."}, "notes": ["Sites are numbered by element in the order of the structure's list, and are given only where an element's atoms differ by 0.05 e or more.", "A Bader charge is not an oxidation state: in a salt it's usually smaller, and in an alloy it also counts how the atoms share the space.", "Our own script averages the atoms' charges, and gives any maximum of the density on a bond between two like atoms of a non-metal or metalloid to those atoms.", "Electrons between the atoms, as in an electride, count as an atom's unless the density has a maximum there.", "The values leave out spin–orbit coupling."], "caution": "The crystal's structure or ground state is in some doubt; see the notes after the results.", "values": {"mean_charges_e": {"Ca": 1.25, "Ni": -0.49, "Sn": 0.17}, "charges_of_unlike_sites_e": {"Ni1": -0.35, "Ni2": -0.62, "Ni3": -0.45, "Ni4": -0.53}, "mean_basin_volumes_Å3": {"Ca": 12.1, "Ni": 14.9, "Sn": 19.8}}, "structure": {"cell": {"a": 4.979, "c": 24.462}, "sites": [["Ca", "3a", 0, 0, 0], ["Ca", "3a", 0, 0, 0.1258], ["Ca", "3a", 0, 0, 0.501], ["Ni", "3a", 0, 0, 0.3126], ["Ni", "3a", 0, 0, 0.8124], ["Ni", "9b", 0.165, 0.835, 0.8985], ["Ni", "9b", 0.1696, 0.8304, 0.3939], ["Sn", "3a", 0, 0, 0.6248]], "relaxed_in": "r²SCAN", "starting_structure": "a calculated one from the Alexandria database"}, "ground_state": {"method": "r²SCAN", "program": "our DFT code", "energy_above_hull_meV_per_atom": 93, "magnetic_order": "ferromagnetic", "kind_of_order_is_decided_in_this_method": false}, "notes_on_the_results": {"notes": ["The remaining notes are on the crystal's structure and ground state.", "The magnetic order is undecided, since the lowest states are too close to rank with confidence. DFT often gives a metal weak moments that the real one lacks, so this one's may not be real."]}, "run_times": {"this_property": ["Our DFT code, r²SCAN single point with Bader charges (12 atoms, 500 k-points, spin-polarised): 69 s on 16 vCPUs (AMD EPYC)."]}}